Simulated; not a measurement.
{"material": "amorphous SiO₂/largely crystalline HfO₂ with an oxide layer of 50% Po and 50% Ti", "family": "dipole layers between amorphous silica and largely crystalline hafnia", "design": {"dopant": "Po", "codopant": "Ti", "share": 50}, "added_cations_1e14_per_cm2": {"Po": 3.63, "Ti": 3.63}, "method": "Learned potentials made this structure. NEP89 quenched the two films, and PET-MAD relaxed them, and then, with every mass set to 25 u, melted the middle of the stack at 5000 K, held it at 3200 K for 4.5 ps, cooled it to 1400 K in 9 ps and then to 100 K, and relaxed it. r²SCAN at 500 eV (PAW, Γ point, dipole correction) then relaxed it for up to 12 steps, towards 0.12 eV/Å. Atoms tagged 0 stayed where the potentials put them, and those tagged 2 moved as one body. The undoped stacks' and crystalline oxides' values were calculated beforehand in the DFT code, with the same PAW files. A threshold shift is the vacuum step of a blank, which is the same stack with a layer of HfO₂, less this stack's.", "check_against_measurements": "This method missed its check: for six elements, differences between mean shifts were 0.32 V off, where 0.25 was allowed and predicting no change gives 0.44. That supports a large change's direction, and not its size. The other quantities are unchecked. No measured shift was compared for Po. Measured with Ti alone, in other stacks: about +0.25 V for 1 nm of its oxide (Maeng et al., Applied Physics Letters 96, 082905, 2010).", "limits": "There is no silicon channel, gate metal or fixed charge, and the layer was put at the interface by hand. The potentials have no explicit long-range electrostatics. PET-MAD's energies favour large dipoles more than r²SCAN's do, so it probably exaggerates differences between layers. The slab's free faces can set its gap. The melt's height is fixed by an assumed volume for each oxide, which the added thickness mostly repeats.", "note": "This is one small glass. Its step scatters from glass to glass by 0.6 to 1.2 V, depending on the layer, so only the mean of many is a prediction. A state's shares are as the DFT code divides it among the atoms, and another division would give other shares.", "zero_of_the_shifts": "The blank only adds HfO₂ to HfO₂, which should shift nothing, yet its vacuum step lies 0.26 ± 0.05 V from that of the stack with no layer, for an unknown cause. So the zero of these shifts is unsure by about that much, and those from the blank were mostly more negative than the measured ones.", "threshold_shift_of_all_cells_V": {"mean": -0.823, "standard_error": 0.069, "cells": 125, "mean_from_the_stack_with_no_layer": -0.55}, "r2SCAN": {"vacuum_step_hafnia_less_silica_eV": 0.481, "slab_gap_eV": 2.739, "highest_filled_state_shares": {"O": 0.94, "Si": 0.0, "Hf": 0.06, "Ti": 0.0, "Po": 0.0}, "lowest_empty_state_shares": {"O": 0.33, "Si": 0.01, "Hf": 0.01, "Ti": 0.37, "Po": 0.28}, "threshold_shift_V": -1.215, "largest_force_left_eV_per_angstrom": 0.197, "dopants": {"Po": {"effective_coordination_number": 3.23, "oxygen_bond_angstrom": 2.034, "share_of_its_oxygens_on_Si": 0.29, "share_of_its_oxygens_on_Hf": 0.5}, "Ti": {"effective_coordination_number": 4.76, "oxygen_bond_angstrom": 1.898, "share_of_its_oxygens_on_Si": 0.16, "share_of_its_oxygens_on_Hf": 0.68}}, "Si_O_Si_bridges": 44, "oxygens_on_one_Si": 8, "O_O_bonds": 0}, "structure_from_the_learned_potentials": {"cell_angstrom": [10.5, 10.5, 30.0], "elements": "O O Si O O O O O O O Si O O O Si Si O O Si Si O O Si Si O O Si O Si Si O Si Si Si Si Si O Si Si O Si O Si O O O O O Si O O O O O O Si O O O O O O O Si O O Si O O O O O O Hf Hf Hf O O O Hf O O O O O Hf O O O Hf Hf Hf O O O Hf O O O O O Hf O O O O O O O Hf O O O O Hf O Hf O O Hf Hf O O O Hf O O O O O Hf O Hf Hf Hf Hf O Hf O O O Hf O Hf O Ti Ti O O Po Ti O O O O O O O O O O O O Ti O Po Po Po", "tags": "101000101101001011110110100000111000111111111010111100001000001000010111221122212111221111121222212112122121221211111212211122222221111211122221111111111111111111111111", "positions_angstrom": [[6.264, 6.208, 13.765], [10.096, 2.97, 6.412], [1.126, 9.884, 11.551], [10.276, 7.886, 8.535], [8.275, 9.634, 7.892], [0.673, 5.413, 7.653], [8.3, 4.568, 10.764], [6.567, 9.819, 5.747], [1.163, 6.114, 10.04], [1.37, 0.924, 12.024], [7.968, 6.648, 6.761], [1.695, 4.379, 20.066], [10.433, 0.871, 7.956], [6.603, 4.826, 8.753], [6.36, 7.202, 12.507], [10.237, 1.318, 6.402], [0.636, 7.557, 14.214], [9.962, 4.97, 13.478], [7.424, 1.664, 12.092], [2.095, 5.101, 10.942], [8.426, 7.992, 5.905], [3.671, 2.438, 11.566], [0.602, 10.294, 16.581], [3.906, 7.888, 8.311], [2.178, 5.936, 12.333], [9.047, 0.356, 5.777], [1.273, 0.52, 8.787], [5.052, 3.951, 6.931], [8.095, 9.594, 6.279], [8.754, 8.41, 8.843], [5.691, 3.925, 10.942], [3.931, 8.882, 11.387], [4.315, 3.317, 10.362], [2.573, 0.771, 6.247], [4.541, 2.48, 7.382], [5.128, 10.182, 6.412], [4.284, 10.444, 11.445], [1.089, 2.214, 11.042], [8.583, 9.226, 11.867], [10.215, 9.268, 12.152], [6.772, 4.988, 10.376], [5.001, 8.097, 12.326], [4.351, 1.221, 12.441], [3.396, 4.655, 10.131], [9.658, 0.472, 16.973], [2.347, 10.496, 7.683], [7.978, 0.135, 12.233], [4.578, 6.407, 8.162], [8.893, 3.15, 10.197], [9.985, 2.237, 10.949], [6.516, 6.413, 11.085], [7.626, 2.137, 10.52], [7.896, 7.128, 8.33], [5.435, 1.147, 7.094], [3.135, 2.264, 6.586], [9.962, 4.317, 7.374], [8.445, 8.824, 10.33], [4.354, 2.448, 8.988], [2.32, 7.533, 8.072], [6.473, 6.124, 6.404], [8.878, 5.3, 6.651], [1.109, 0.936, 5.567], [4.039, 8.383, 9.852], [0.96, 6.769, 8.547], [9.624, 3.639, 8.821], [4.681, 8.892, 7.297], [5.628, 5.337, 7.554], [1.724, 1.86, 9.584], [3.78, 10.468, 5.488], [2.338, 8.85, 11.891], [1.362, 3.745, 11.422], [0.977, 9.91, 9.926], [5.718, 5.676, 22.502], [6.973, 2.174, 24.083], [8.628, 0.352, 19.047], [5.984, 1.962, 20.398], [8.441, 5.678, 22.688], [5.719, 2.175, 22.501], [5.681, 0.426, 24.458], [3.394, 7.69, 19.272], [5.679, 7.431, 24.457], [10.278, 0.48, 20.693], [9.788, 4.054, 20.864], [7.182, 7.164, 20.732], [0.426, 3.927, 24.449], [9.557, 7.427, 22.976], [0.518, 8.709, 16.578], [2.424, 7.094, 17.717], [1.685, 7.145, 20.339], [3.481, 0.573, 18.819], [5.914, 2.366, 16.885], [6.975, 9.173, 24.083], [9.589, 3.1, 15.642], [3.193, 2.178, 22.697], [5.721, 9.172, 22.499], [9.555, 3.927, 22.975], [0.427, 0.426, 24.45], [4.936, 3.66, 15.709], [8.443, 9.176, 22.689], [3.529, 6.071, 15.384], [4.48, 0.672, 16.695], [4.305, 7.43, 22.987], [2.228, 1.974, 19.531], [8.122, 7.425, 24.506], [2.867, 3.927, 24.509], [4.482, 7.213, 20.885], [5.679, 3.929, 24.458], [7.139, 5.946, 18.513], [8.12, 3.927, 24.501], [1.718, 9.176, 24.083], [7.552, 0.776, 20.636], [0.425, 7.427, 24.45], [7.485, 9.061, 18.37], [4.591, 9.157, 18.378], [5.836, 5.718, 20.362], [3.677, 1.012, 13.879], [0.487, 2.408, 20.352], [0.469, 5.671, 22.493], [4.485, 3.878, 20.853], [1.719, 5.674, 24.082], [6.974, 5.677, 24.082], [9.807, 7.38, 20.908], [0.896, 5.433, 15.879], [1.067, 0.415, 15.102], [9.556, 0.428, 22.977], [3.191, 9.179, 22.697], [2.866, 0.427, 24.512], [3.191, 5.678, 22.696], [0.466, 2.175, 22.495], [8.122, 0.425, 24.504], [4.307, 0.428, 22.988], [4.719, 2.501, 18.658], [6.055, 9.699, 17.185], [0.646, 9.0, 20.456], [8.384, 7.434, 19.286], [4.307, 3.929, 22.986], [7.767, 8.086, 12.687], [1.888, 7.398, 15.898], [4.282, 5.582, 18.939], [0.468, 9.172, 22.495], [8.439, 2.176, 22.689], [1.72, 2.176, 24.081], [2.865, 7.427, 24.51], [8.413, 4.162, 18.899], [3.123, 8.978, 15.31], [0.458, 5.714, 20.464], [9.787, 4.879, 15.282], [8.221, 2.484, 13.237], [9.745, 5.77, 18.952], [6.341, 6.131, 15.864], [2.98, 0.196, 15.433], [6.703, 0.972, 18.285], [6.996, 3.859, 20.231], [8.387, 5.952, 15.753], [5.895, 1.618, 12.548], [2.707, 3.866, 17.474], [6.28, 8.143, 15.94], [7.033, 1.032, 15.683], [4.476, 0.665, 20.656], [2.409, 9.525, 19.693], [7.388, 3.562, 17.307], [9.77, 9.104, 19.072], [9.474, 2.339, 18.96], [3.398, 3.969, 19.231], [2.012, 0.297, 17.302], [2.932, 4.181, 15.522], [8.933, 1.328, 14.922], [0.195, 6.644, 12.585]]}, "structure_after_r2SCAN": {"cell_angstrom": [10.5, 10.5, 30.0], "elements": "O O Si O O O O O O O Si O O O Si Si O O Si Si O O Si Si O O Si O Si Si O Si Si Si Si Si O Si Si O Si O Si O O O O O Si O O O O O O Si O O O O O O O Si O O Si O O O O O O Hf Hf Hf O O O Hf O O O O O Hf O O O Hf Hf Hf O O O Hf O O O O O Hf O O O O O O O Hf O O O O Hf O Hf O O Hf Hf O O O Hf O O O O O Hf O Hf Hf Hf Hf O Hf O O O Hf O Hf O Ti Ti O O Po Ti O O O O O O O O O O O O Ti O Po Po Po", "tags": "101000101101001011110110100000111000111111111010111100001000001000010111221122212111221111121222212112122121221211111212211122222221111211122221111111111111111111111111", "positions_angstrom": [[6.323, 6.3, 13.858], [10.096, 2.97, 6.412], [1.144, 9.919, 11.556], [10.276, 7.886, 8.535], [8.275, 9.634, 7.892], [0.673, 5.413, 7.653], [8.313, 4.583, 10.753], [6.567, 9.819, 5.747], [1.178, 6.122, 10.034], [1.398, 0.957, 12.015], [7.968, 6.648, 6.761], [1.837, 4.633, 20.043], [10.433, 0.871, 7.956], [6.603, 4.826, 8.753], [6.388, 7.205, 12.556], [10.237, 1.318, 6.402], [0.854, 7.721, 14.159], [10.081, 5.134, 13.454], [7.455, 1.695, 12.088], [2.123, 5.115, 10.93], [8.426, 7.992, 5.905], [3.681, 2.452, 11.543], [0.705, 10.463, 16.576], [3.906, 7.888, 8.311], [2.262, 5.958, 12.305], [9.047, 0.356, 5.777], [1.273, 0.52, 8.787], [5.052, 3.951, 6.931], [8.095, 9.594, 6.279], [8.754, 8.41, 8.843], [5.699, 3.937, 10.935], [3.961, 8.898, 11.39], [4.328, 3.333, 10.35], [2.573, 0.771, 6.247], [4.541, 2.48, 7.382], [5.128, 10.182, 6.412], [4.305, 10.464, 11.46], [1.111, 2.237, 11.029], [8.598, 9.25, 11.869], [10.229, 9.333, 12.16], [6.781, 5.007, 10.386], [5.027, 8.105, 12.311], [4.383, 1.262, 12.433], [3.405, 4.658, 10.092], [9.762, 0.661, 16.931], [2.347, 10.496, 7.683], [7.979, 0.156, 12.211], [4.578, 6.407, 8.162], [8.9, 3.162, 10.201], [10.007, 2.255, 10.936], [6.53, 6.417, 11.114], [7.641, 2.146, 10.501], [7.896, 7.128, 8.33], [5.435, 1.147, 7.094], [3.135, 2.264, 6.586], [9.962, 4.317, 7.374], [8.489, 8.837, 10.328], [4.354, 2.448, 8.988], [2.32, 7.533, 8.072], [6.473, 6.124, 6.404], [8.878, 5.3, 6.651], [1.109, 0.936, 5.567], [4.047, 8.405, 9.844], [0.96, 6.769, 8.547], [9.624, 3.639, 8.821], [4.681, 8.892, 7.297], [5.628, 5.337, 7.554], [1.728, 1.869, 9.565], [3.78, 10.468, 5.488], [2.356, 8.873, 11.872], [1.384, 3.766, 11.413], [0.983, 9.919, 9.93], [5.856, 5.936, 22.489], [7.111, 2.434, 24.07], [8.762, 0.603, 19.035], [6.111, 2.233, 20.401], [8.579, 5.938, 22.675], [5.857, 2.435, 22.488], [5.819, 0.685, 24.445], [3.512, 7.939, 19.274], [5.817, 7.691, 24.444], [10.406, 0.74, 20.662], [9.919, 4.307, 20.832], [7.342, 7.351, 20.649], [0.564, 4.187, 24.436], [9.695, 7.686, 22.963], [0.61, 8.876, 16.56], [2.541, 7.281, 17.74], [1.818, 7.402, 20.348], [3.6, 0.816, 18.828], [6.058, 2.575, 16.882], [7.113, 9.433, 24.07], [9.713, 3.216, 15.564], [3.331, 2.437, 22.684], [5.86, 9.431, 22.486], [9.694, 4.186, 22.962], [0.565, 0.686, 24.437], [5.05, 3.834, 15.682], [8.581, 9.435, 22.676], [3.624, 6.251, 15.376], [4.596, 0.884, 16.694], [4.443, 7.689, 22.974], [2.359, 2.218, 19.512], [8.261, 7.684, 24.493], [3.006, 4.186, 24.496], [4.62, 7.456, 20.852], [5.818, 4.189, 24.445], [7.298, 6.241, 18.337], [8.258, 4.186, 24.488], [1.856, 9.435, 24.07], [7.699, 1.075, 20.61], [0.564, 7.686, 24.437], [7.625, 9.32, 18.378], [4.714, 9.388, 18.386], [5.955, 5.966, 20.359], [3.724, 1.125, 13.875], [0.622, 2.659, 20.34], [0.607, 5.93, 22.48], [4.614, 4.126, 20.826], [1.857, 5.934, 24.069], [7.113, 5.936, 24.07], [9.936, 7.629, 20.874], [0.963, 5.606, 15.871], [1.188, 0.545, 15.092], [9.694, 0.687, 22.964], [3.329, 9.439, 22.684], [3.005, 0.687, 24.499], [3.33, 5.938, 22.683], [0.604, 2.434, 22.482], [8.26, 0.685, 24.492], [4.445, 0.687, 22.975], [4.87, 2.748, 18.638], [6.176, 9.905, 17.194], [0.771, 9.253, 20.457], [8.55, 7.685, 19.225], [4.446, 4.189, 22.973], [7.798, 8.107, 12.674], [1.997, 7.547, 15.934], [4.45, 5.806, 18.891], [0.606, 9.432, 22.482], [8.577, 2.435, 22.676], [1.858, 2.436, 24.068], [3.003, 7.686, 24.497], [8.572, 4.396, 18.869], [3.261, 9.131, 15.364], [0.593, 5.968, 20.466], [9.89, 5.019, 15.269], [8.281, 2.527, 13.188], [9.888, 6.003, 18.921], [6.527, 6.258, 16.024], [3.094, 0.344, 15.473], [6.844, 1.199, 18.251], [7.129, 4.127, 20.16], [8.545, 6.154, 15.719], [5.925, 1.661, 12.529], [2.824, 4.064, 17.444], [6.409, 8.257, 16.074], [7.159, 1.221, 15.654], [4.618, 0.918, 20.626], [2.533, 9.77, 19.692], [7.524, 3.817, 17.246], [9.926, 9.362, 19.038], [9.628, 2.599, 18.907], [3.536, 4.215, 19.209], [2.104, 0.48, 17.305], [3.088, 4.36, 15.521], [9.035, 1.464, 14.913], [0.354, 6.757, 12.601]]}, "run_times": ["melt and quench of 2 cells with the learned potential PET-MAD, 64 runs (168 atoms): 2,137 to 4,847 s each on 4 vCPUs (AMD EPYC, Intel Xeon).", "r²SCAN relaxation, 127 runs (168 atoms): 443 to 2,405 s each on 16 vCPUs (AMD EPYC, Intel Xeon).", "HSE06 single point, 4 runs (168 atoms): 873 to 1,854 s each on 16 vCPUs (AMD EPYC, Intel Xeon)."]}